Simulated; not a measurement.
{"formula": "Au2InGa2", "space_group": "P6_3/mmc", "property": "plasma frequency and Fermi velocity", "method": {"name": "r²SCAN", "program": "The DFT code and BoltzTraP2 26.3.1", "known_error": "In our tests on 28 metals, its plasma frequencies missed the measured ones by 13% in the median and were mostly too high, most of all in the magnets Fe and FeSn, at 1.7 and 2.6 times the measured."}, "notes": ["BoltzTraP2 interpolated the bands from 208 irreducible k-points. The sums over the Fermi surface are at 300 K, without spin–orbit coupling. The plasma frequency is Drude's, unscreened. All electrons are taken to have one mean free path λ, which isn't calculated. Correlations that make electrons heavier are left out."], "values": {"plasma_frequency_eV": 6.44, "rms_fermi_velocity_1e5_m_per_s": 9.96, "resistivity_times_mean_free_path_1e-16_ohm_m2": 12.6, "lowest_plasma_frequency_eV": 4.53, "highest_plasma_frequency_eV": 7.21, "resistivity_times_mean_free_path_along_best_axis_1e-16_ohm_m2": 10.2, "resistivity_times_mean_free_path_along_worst_axis_1e-16_ohm_m2": 23.8}, "structure": {"cell": {"a": 4.224, "c": 13.046}, "sites": [["Au", "4f", "1/3", "2/3", 0.138], ["In", "2b", 0, 0, 0.25], ["Ga", "4f", "1/3", "2/3", 0.5626]], "relaxed_in": "r²SCAN", "starting_structure": "a calculated one from the Materials Project"}, "ground_state": {"method": "r²SCAN", "program": "dft", "energy_above_hull_meV_per_atom": 0, "magnetic_order": "none"}, "notes_on_the_results": {"notes": ["The plasma frequency is 7.21 eV in the ab plane and 4.53 along c, with a root mean square of 6.44.", "The resistivity times λ is 10.2 × 10⁻¹⁶ Ω m² in the ab plane and 23.8 along c, with a harmonic mean of 12.6."]}, "run_times": {"this_property": ["r²SCAN single point with band energies, 2 runs (10 atoms, 243 k-points): 15 s (bands at 90 k-points) and 17 s (bands at 48 k-points) on 4 vCPUs (AMD EPYC).", "r²SCAN single point with band energies, 3 runs (10 atoms, 243 k-points): from 14 s (bands at 208 k-points) to 30 s (bands at 320 k-points) on 16 vCPUs, summing to 63 s.", "BoltzTraP2, band interpolation and Boltzmann transport, 3 runs (10 atoms, 8 bands): from 8 s (208 irreducible k-points) to 10 s (90 irreducible k-points) on 4 vCPUs (AMD EPYC), summing to 28 s.", "Together these used 21 vCPU-minutes."]}}